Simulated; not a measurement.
{"formula": "K2Li2PuS4", "space_group": "C2/m", "property": "magnetic ground state among collinear orders", "method": {"name": "r²SCAN", "program": "dft", "known_error": "On compounds of Ce, Yb and the actinides in our tests, it told rightly whether a magnet has a net moment or is an antiferromagnet in 29 of 41, and gave moments to 30 of 43 that have no magnetic order."}, "notes": ["The moments are spins alone, and a site's is that within a sphere whose radius is about 0.4 of its atom's shortest bond.", "A label such as S1 counts that element's sites, in the structure's order.", "The values with spin–orbit coupling rest on a further run, with no atom moved and the spins started along c. All the others leave it out. A small change in an actinide's spin doesn't show that the coupling matters little.", "A partly filled 5f shell has several states in r²SCAN, and a calculation can end in one that is up to 0.1 eV per atom above the lowest, with another gap and another ranking of the magnetic orders.", "The moments on plutonium are the spins alone, without the orbital moment, which opposes the spin and is usually as large or larger. The real moments on plutonium, and their order, may be quite different, or they may vanish. With five 5f electrons plutonium's real moment is about 1 μB at most, and with six it is zero, so a larger spin here doesn't mean a larger real moment.", "The fillings of the 5f orbitals in these states weren't compared, so some of the difference between them may not be a coupling of the spins.", "r²SCAN puts the filled 5f levels of plutonium too high and the empty ones too low, so the real gap may be much wider than r²SCAN's.", "With spin–orbit coupling a gap in r²SCAN is usually too narrow, so it needn't be nearer the real one than the gap without."], "caution": "Some of these results are doubtful; see the notes after them.", "structure": {"cell": {"a": 14.696, "b": 4.075, "c": 7.438, "beta": 110.31}, "sites": [["K", "4i", 0.1379, 0, 0.5618], ["Li", "4i", 0.3179, 0, 0.012], ["Pu", "2a", 0, 0, 0], ["S", "4i", 0.1949, 0, 0.1692], ["S", "4i", 0.4833, 0, 0.2305]], "relaxed_in": "r²SCAN", "starting_structure": "a calculated one from the Alexandria database"}, "values": {"magnetic_order": "antiferromagnetic", "kind_of_order_is_decided_in_this_method": true, "net_moment_μB_per_formula_unit": 0.0, "site_moments_μB": {"Pu": [4.02, -4.02], "S1": [0.05, -0.05]}, "with_spin_orbit": {"sizes_of_spin_moments_μB": {"Pu": 3.8}}, "without_it_on_the_same_k_points": {"sizes_of_spin_moments_μB": {"Pu": 4.02}}, "list_of_orders": [{"order": "the ground state's order (spins opposed in all of the Pu–Pu pairs at 4.07 Å, all at 7.43 Å and half at 7.61 Å)", "energy_meV_per_magnetic_atom": -42}, {"order": "spins opposed in all of the Pu–Pu pairs at 4.07 Å, none at 7.43 Å and half at 7.61 Å", "energy_meV_per_magnetic_atom": -41}, {"order": "spins opposed in none of the Pu–Pu pairs at 4.07 Å, none at 7.43 Å and all at 7.61 Å", "energy_meV_per_magnetic_atom": -0.9}, {"order": "spins opposed in none of the Pu–Pu pairs at 4.07 Å, all at 7.43 Å and all at 7.61 Å", "energy_meV_per_magnetic_atom": -0.9}, {"order": "parallel spins", "energy_meV_per_magnetic_atom": 0}]}, "ground_state": {"method": "r²SCAN", "program": "dft", "energy_above_hull_meV_per_atom": 3}, "notes_on_the_results": {"notes": ["By their coarse meshes of k-points, the list's energies can be several meV off.", "Spins are opposed in all of the Pu–Pu pairs at 4.07 Å. The spins form alternating (1 1 −1) layers, 3.6 Å apart.", "This is the lowest state found from six collinear starts. The list's distances and energies, per Pu, are from rougher runs with fewer k-points, on the structure relaxed from parallel spins. With the two compared states relaxed and with the full k-points, this state lies 45 meV per Pu below parallel spins. The list leaves out further states, from +0.2 up."]}}